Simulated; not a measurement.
{"material": "amorphous SiO₂/largely crystalline HfO₂ with an oxide layer of 75% Ga and 25% Be", "family": "dipole layers between amorphous silica and largely crystalline hafnia", "design": {"dopant": "Be", "codopant": "Ga", "share": 75}, "added_cations_1e14_per_cm2": {"Be": 1.81, "Ga": 5.44}, "method": "Learned potentials made this structure. NEP89 quenched the two films, and PET-MAD relaxed them, and then, with every mass set to 25 u, melted the middle of the stack at 5000 K, held it at 3200 K for 4.5 ps, cooled it to 1400 K in 9 ps and then to 100 K, and relaxed it. r²SCAN at 500 eV (PAW, Γ point, dipole correction) then relaxed it for up to 12 steps, towards 0.12 eV/Å. Atoms tagged 0 stayed where the potentials put them, and those tagged 2 moved as one body. The undoped stacks' and crystalline oxides' values were calculated beforehand in the DFT code, with the same PAW files. A threshold shift is the vacuum step of a blank, which is the same stack with a layer of HfO₂, less this stack's.", "check_against_measurements": "This method missed its check: for six elements, differences between mean shifts were 0.32 V off, where 0.25 was allowed and predicting no change gives 0.44. That supports a large change's direction, and not its size. The other quantities are unchecked. No measured shift was compared for Be. No measured shift was compared for Ga.", "limits": "There is no silicon channel, gate metal or fixed charge, and the layer was put at the interface by hand. The potentials have no explicit long-range electrostatics. PET-MAD's energies favour large dipoles more than r²SCAN's do, so it probably exaggerates differences between layers. The slab's free faces can set its gap. The melt's height is fixed by an assumed volume for each oxide, which the added thickness mostly repeats.", "note": "This is one small glass. Its step scatters from glass to glass by 0.6 to 1.2 V, depending on the layer, so only the mean of many is a prediction. A state's shares are as the DFT code divides it among the atoms, and another division would give other shares.", "zero_of_the_shifts": "The blank only adds HfO₂ to HfO₂, which should shift nothing, yet its vacuum step lies 0.26 ± 0.05 V from that of the stack with no layer, for an unknown cause. So the zero of these shifts is unsure by about that much, and those from the blank were mostly more negative than the measured ones.", "threshold_shift_of_all_cells_V": {"mean": 0.163, "standard_error": 0.08, "cells": 128, "mean_from_the_stack_with_no_layer": 0.428}, "r2SCAN": {"vacuum_step_hafnia_less_silica_eV": -2.727, "slab_gap_eV": 3.128, "highest_filled_state_shares": {"O": 0.95, "Si": 0.04, "Hf": 0.0, "Be": 0.0, "Ga": 0.01}, "lowest_empty_state_shares": {"O": 0.39, "Si": 0.0, "Hf": 0.61, "Be": 0.0, "Ga": 0.0}, "threshold_shift_V": 1.05, "largest_force_left_eV_per_angstrom": 0.068, "dopants": {"Be": {"effective_coordination_number": 3.2, "oxygen_bond_angstrom": 1.603, "share_of_its_oxygens_on_Si": 0.57, "share_of_its_oxygens_on_Hf": 0.71}, "Ga": {"effective_coordination_number": 4.13, "oxygen_bond_angstrom": 1.882, "share_of_its_oxygens_on_Si": 0.3, "share_of_its_oxygens_on_Hf": 0.6}}, "Si_O_Si_bridges": 41, "oxygens_on_one_Si": 14, "O_O_bonds": 0}, "structure_from_the_learned_potentials": {"cell_angstrom": [10.5, 10.5, 28.0], "elements": "O O O O Si O O Si Si Si O O Si O O O O Si Si O O O O O Si Si O Si O O O O O Si Si Si O Si Si Si Si O O O O O O Si O O O O O O O O O O Si Si Si O O Si O O Si O O O Si O O O Hf O O Hf O O O Hf O O Hf O Hf Hf O O O O Hf Hf Hf O O O Hf Hf O O O O O O O Hf Hf Hf Hf O O Hf Hf O O O O Hf O O Hf Hf O Hf O Hf O O O Hf O O O O O O Hf O O O O O O O O Be Ga O O Be Ga Ga O O O O O Ga Ga Ga O", "tags": "0100101111100111011011101001101010000000011100100110101000010000011011102121121212222122211211122112222222111111122211111211211212121212222212111111111111111111111", "positions_angstrom": [[6.782, 2.084, 7.413], [9.915, 6.292, 10.236], [2.41, 1.189, 8.211], [6.141, 0.869, 5.174], [2.628, 6.805, 12.664], [6.708, 7.78, 6.442], [5.879, 7.352, 11.943], [10.383, 0.651, 11.467], [10.216, 4.762, 9.678], [7.442, 7.654, 12.155], [2.817, 3.393, 12.392], [4.824, 8.987, 5.295], [7.979, 6.825, 6.86], [5.72, 0.233, 12.203], [4.614, 6.316, 9.738], [9.017, 3.82, 10.215], [10.348, 5.186, 8.095], [2.426, 0.358, 9.632], [8.499, 6.961, 9.73], [9.706, 1.882, 7.816], [1.287, 0.669, 10.71], [7.726, 8.824, 13.321], [7.317, 5.873, 9.966], [5.014, 4.557, 7.611], [5.196, 0.037, 10.7], [10.426, 5.354, 6.48], [1.465, 5.712, 6.028], [0.649, 3.212, 15.628], [2.231, 9.314, 9.176], [2.702, 5.34, 8.306], [1.062, 3.967, 10.179], [10.083, 3.88, 5.924], [10.363, 2.032, 12.324], [9.359, 0.531, 8.65], [7.016, 2.098, 5.801], [4.957, 0.007, 5.902], [5.346, 5.989, 5.352], [6.513, 0.741, 8.27], [1.21, 9.049, 7.934], [5.143, 7.518, 5.962], [9.977, 2.309, 6.27], [8.194, 8.17, 10.811], [10.04, 10.004, 12.57], [3.642, 5.942, 13.666], [9.336, 6.486, 5.985], [7.905, 10.429, 8.289], [3.727, 0.641, 10.492], [2.366, 6.455, 7.179], [0.948, 1.643, 5.935], [5.175, 9.001, 10.134], [6.113, 1.02, 9.784], [7.331, 5.355, 7.049], [1.531, 7.562, 13.607], [8.602, 1.874, 5.461], [3.713, 3.893, 10.103], [1.222, 7.476, 7.724], [6.362, 3.542, 5.4], [3.753, 7.246, 6.825], [2.174, 0.802, 6.615], [4.76, 7.561, 10.782], [5.979, 4.816, 6.33], [10.334, 9.829, 8.209], [5.356, 10.391, 7.499], [4.13, 4.898, 8.927], [1.809, 9.721, 6.586], [3.435, 7.832, 11.711], [2.39, 4.205, 11.064], [3.577, 0.885, 5.794], [9.315, 0.737, 10.25], [2.075, 5.707, 11.63], [9.308, 2.344, 13.478], [8.545, 7.534, 8.18], [7.774, 5.595, 21.0], [7.983, 4.964, 18.171], [2.522, 6.714, 21.296], [2.761, 4.033, 18.444], [0.664, 2.313, 17.021], [9.524, 1.462, 21.298], [0.044, 4.906, 18.339], [7.771, 8.121, 20.808], [5.764, 9.378, 18.492], [4.272, 4.13, 22.396], [4.264, 2.873, 20.813], [6.022, 8.086, 22.759], [2.521, 1.465, 21.298], [9.484, 1.996, 18.998], [6.024, 6.712, 21.291], [4.271, 9.379, 22.394], [2.524, 5.28, 22.826], [10.067, 2.121, 14.945], [8.118, 9.988, 17.729], [0.769, 8.12, 20.81], [7.573, 8.306, 18.756], [0.969, 3.304, 18.79], [4.242, 2.786, 18.656], [6.025, 5.278, 22.82], [0.77, 2.871, 20.815], [9.507, 7.409, 18.965], [7.664, 3.07, 18.678], [6.023, 1.463, 21.296], [9.523, 2.835, 22.768], [2.52, 8.087, 22.766], [6.022, 0.027, 22.823], [2.523, 0.029, 22.824], [4.272, 0.348, 21.004], [7.772, 2.87, 20.812], [5.069, 4.819, 15.312], [3.754, 3.756, 14.082], [6.178, 5.597, 16.932], [9.419, 5.878, 17.021], [4.267, 7.911, 18.625], [6.093, 6.892, 19.187], [7.623, 7.372, 16.961], [0.772, 9.376, 22.395], [7.773, 9.375, 22.393], [9.523, 0.025, 22.825], [7.985, 6.152, 12.578], [2.45, 6.947, 19.196], [5.714, 4.006, 18.103], [7.193, 8.617, 15.322], [6.133, 1.675, 19.218], [7.773, 0.346, 21.006], [0.963, 8.188, 18.61], [0.234, 8.291, 14.906], [9.521, 8.084, 22.762], [9.461, 0.797, 16.935], [9.291, 7.029, 14.846], [7.774, 4.129, 22.393], [2.761, 9.249, 18.313], [9.521, 5.278, 22.822], [10.444, 4.647, 15.685], [0.773, 4.127, 22.399], [2.462, 1.527, 19.05], [6.021, 2.838, 22.764], [4.631, 1.444, 17.176], [0.773, 0.344, 21.005], [0.774, 5.593, 21.006], [2.521, 2.837, 22.77], [9.524, 6.712, 21.293], [4.264, 8.123, 20.81], [7.688, 1.881, 17.035], [4.271, 5.597, 21.005], [2.682, 0.193, 15.77], [7.815, 5.083, 15.764], [4.59, 6.852, 17.05], [4.887, 2.029, 14.194], [2.167, 3.308, 15.12], [8.765, 10.132, 13.443], [4.401, 0.726, 15.449], [8.073, 1.236, 13.459], [8.878, 3.856, 13.294], [4.86, 6.22, 14.618], [2.248, 0.342, 17.557], [6.307, 1.832, 12.826], [5.98, 10.167, 15.749], [5.991, 7.233, 14.809], [6.388, 3.483, 12.086], [9.266, 9.831, 15.197], [0.436, 10.138, 17.751], [8.53, 5.404, 14.15], [6.293, 0.478, 17.605], [7.632, 4.508, 11.196], [0.546, 7.506, 16.718]]}, "structure_after_r2SCAN": {"cell_angstrom": [10.5, 10.5, 28.0], "elements": "O O O O Si O O Si Si Si O O Si O O O O Si Si O O O O O Si Si O Si O O O O O Si Si Si O Si Si Si Si O O O O O O Si O O O O O O O O O O Si Si Si O O Si O O Si O O O Si O O O Hf O O Hf O O O Hf O O Hf O Hf Hf O O O O Hf Hf Hf O O O Hf Hf O O O O O O O Hf Hf Hf Hf O O Hf Hf O O O O Hf O O Hf Hf O Hf O Hf O O O Hf O O O O O O Hf O O O O O O O O Be Ga O O Be Ga Ga O O O O O Ga Ga Ga O", "tags": "0100101111100111011011101001101010000000011100100110101000010000011011102121121212222122211211122112222222111111122211111211211212121212222212111111111111111111111", "positions_angstrom": [[6.782, 2.084, 7.413], [9.942, 6.276, 10.237], [2.41, 1.189, 8.211], [6.141, 0.869, 5.174], [2.746, 6.806, 12.599], [6.708, 7.78, 6.442], [5.945, 7.396, 11.894], [10.456, 0.653, 11.428], [10.234, 4.749, 9.667], [7.509, 7.685, 12.095], [2.856, 3.391, 12.373], [4.824, 8.987, 5.295], [7.979, 6.825, 6.86], [5.787, 0.207, 12.176], [4.65, 6.305, 9.721], [9.026, 3.808, 10.188], [10.348, 5.186, 8.095], [2.476, 0.336, 9.607], [8.541, 6.957, 9.709], [9.706, 1.882, 7.816], [1.346, 0.674, 10.675], [7.828, 8.864, 13.24], [7.34, 5.893, 9.943], [5.014, 4.557, 7.611], [5.247, 0.022, 10.674], [10.426, 5.354, 6.48], [1.465, 5.712, 6.028], [0.803, 3.234, 15.495], [2.255, 9.297, 9.161], [2.702, 5.34, 8.306], [1.074, 3.959, 10.182], [10.083, 3.88, 5.924], [10.453, 2.054, 12.246], [9.359, 0.531, 8.65], [7.016, 2.098, 5.801], [4.957, 0.007, 5.902], [5.346, 5.989, 5.352], [6.513, 0.741, 8.27], [1.21, 9.049, 7.934], [5.143, 7.518, 5.962], [9.977, 2.309, 6.27], [8.264, 8.192, 10.761], [10.165, 10.017, 12.565], [3.787, 5.952, 13.577], [9.336, 6.486, 5.985], [7.905, 10.429, 8.289], [3.769, 0.599, 10.488], [2.366, 6.455, 7.179], [0.948, 1.643, 5.935], [5.254, 9.004, 10.065], [6.135, 1.05, 9.784], [7.331, 5.355, 7.049], [1.678, 7.576, 13.557], [8.602, 1.874, 5.461], [3.73, 3.876, 10.087], [1.222, 7.476, 7.724], [6.362, 3.542, 5.4], [3.753, 7.246, 6.825], [2.174, 0.802, 6.615], [4.832, 7.573, 10.722], [5.979, 4.816, 6.33], [10.334, 9.829, 8.209], [5.356, 10.391, 7.499], [4.13, 4.898, 8.927], [1.809, 9.721, 6.586], [3.509, 7.857, 11.646], [2.412, 4.195, 11.046], [3.577, 0.885, 5.794], [9.341, 0.718, 10.257], [2.138, 5.71, 11.597], [9.394, 2.372, 13.384], [8.545, 7.534, 8.18], [7.98, 5.635, 20.86], [8.195, 4.98, 18.058], [2.728, 6.754, 21.157], [2.956, 4.042, 18.305], [0.811, 2.337, 16.891], [9.73, 1.502, 21.158], [0.264, 4.939, 18.19], [7.978, 8.161, 20.668], [5.958, 9.395, 18.354], [4.478, 4.17, 22.257], [4.47, 2.914, 20.674], [6.228, 8.126, 22.62], [2.728, 1.505, 21.158], [9.684, 2.035, 18.899], [6.23, 6.752, 21.152], [4.477, 9.419, 22.255], [2.731, 5.32, 22.687], [10.202, 2.148, 14.827], [8.311, 10.04, 17.678], [0.975, 8.16, 20.671], [7.776, 8.335, 18.626], [1.157, 3.331, 18.646], [4.436, 2.809, 18.516], [6.231, 5.318, 22.68], [0.976, 2.911, 20.676], [9.706, 7.422, 18.86], [7.87, 3.09, 18.542], [6.229, 1.503, 21.157], [9.729, 2.875, 22.628], [2.726, 8.127, 22.626], [6.228, 0.067, 22.683], [2.729, 0.069, 22.684], [4.478, 0.388, 20.865], [7.978, 2.91, 20.673], [5.224, 4.825, 15.231], [3.909, 3.771, 13.983], [6.358, 5.614, 16.817], [9.606, 5.904, 16.89], [4.461, 7.938, 18.484], [6.288, 6.922, 19.058], [7.827, 7.398, 16.849], [0.978, 9.416, 22.256], [7.979, 9.415, 22.254], [9.729, 0.065, 22.685], [8.035, 6.184, 12.521], [2.65, 6.978, 19.06], [5.918, 4.023, 17.999], [7.334, 8.605, 15.215], [6.336, 1.687, 19.084], [7.979, 0.386, 20.866], [1.157, 8.204, 18.458], [0.361, 8.348, 14.775], [9.728, 8.124, 22.623], [9.639, 0.81, 16.786], [9.431, 7.081, 14.709], [7.98, 4.169, 22.253], [2.954, 9.271, 18.168], [9.727, 5.318, 22.682], [10.594, 4.668, 15.534], [0.979, 4.167, 22.26], [2.658, 1.542, 18.923], [6.227, 2.878, 22.625], [4.814, 1.459, 17.048], [0.979, 0.384, 20.865], [0.98, 5.633, 20.867], [2.727, 2.878, 22.63], [9.73, 6.752, 21.154], [4.47, 8.163, 20.671], [7.89, 1.908, 16.89], [4.477, 5.637, 20.866], [2.839, 0.22, 15.648], [7.982, 5.118, 15.657], [4.782, 6.891, 16.91], [5.027, 2.044, 14.11], [2.34, 3.329, 15.055], [8.851, 10.167, 13.37], [4.562, 0.721, 15.329], [8.174, 1.247, 13.37], [8.933, 3.87, 13.204], [4.996, 6.223, 14.543], [2.428, 0.365, 17.429], [6.4, 1.825, 12.736], [6.147, 10.182, 15.64], [6.139, 7.229, 14.708], [6.409, 3.5, 12.048], [9.38, 9.873, 15.132], [0.626, 10.155, 17.612], [8.679, 5.442, 14.039], [6.483, 0.502, 17.474], [7.65, 4.52, 11.147], [0.693, 7.54, 16.582]]}, "run_times": ["melt and quench of 2 cells with the learned potential PET-MAD, 64 runs (163 atoms): 2,956 to 6,486 s each on 4 vCPUs (AMD EPYC).", "r²SCAN relaxation, 128 runs (163 atoms): 114 to 1,093 s each on 16 vCPUs (AMD EPYC, Intel Xeon).", "HSE06 single point, 4 runs (163 atoms): 380 to 1,127 s each on 16 vCPUs (AMD EPYC, Intel Xeon)."]}